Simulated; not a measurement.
{"formula": "SrNiPdBi2", "space_group": "P2_1/m", "property": "electric field gradients and quadrupole couplings", "method": {"name": "r²SCAN", "program": "our DFT code", "known_error": "In our tests on 74 crystals, 83 quadrupole couplings of various elements lay typically 10% from the measured ones, and within 25% four times in five, though small ones can be far off."}, "notes": ["The gradients are for atoms at rest. Vzz is the tensor's principal value of largest size. A coupling is the size of eQVzz/h, for the isotope's tabulated quadrupole moment Q (Stone, IAEA, INDC(NDS)-0833, 2021, and for Bi arXiv:2503.19488). A site's number counts its element's sites in the structure's order. The gradients are calculated with harder PAW data than usual, which can change the gradients at elements other than Bi by about a tenth.", "Spin–orbit coupling is left out, which can move the gradients at and beside Bi. In our tests it moved some heavy elements' by next to nothing, and Bi's in Bi₂Se₃ by over half.", "The gradient at Pd is what is left of large parts that cancel. In our repeats of gradients over 0.3 × 10²¹ V/m² that passed our other checks, our DFT code's and VASP's sizes differed by over a quarter at 3 of 36 sites of Pd and 12 of 55 of Pt.", "The gradient at Ni is less sure than the known error says. In our repeats of gradients over 0.3 × 10²¹ V/m² that passed our other checks, our DFT code's and VASP's sizes differed by over a quarter at 17 of 48 sites of Ni and 12 of 44 of Ir, against 4% of all others."], "caution": "Some of these results are doubtful; see the notes after them.", "structure": {"cell": {"a": 4.822, "b": 4.771, "c": 10.377, "beta": 91.15}, "sites": [["Sr", "2e", 0.2434, 0.25, 0.2388], ["Ni", "2e", 0.2521, 0.25, 0.6141], ["Pd", "2e", 0.7887, 0.25, 0.9998], ["Bi", "2e", 0.2738, 0.25, 0.863], ["Bi", "2e", 0.7491, 0.25, 0.5003]], "relaxed_in": "r²SCAN", "starting_structure": "a calculated one, made by putting other elements into a structure from the Materials Project or the Crystallography Open Database and relaxing it with the learned potential PET-OMat"}, "values": {"sites": {"Sr": {"Vzz_1e21_V_per_m2": 1.12, "asymmetry": 0.89, "isotope": "87Sr", "quadrupole_coupling_size_MHz": 8.23, "highest_NQR_line_MHz": 1.28}, "Ni": {"Vzz_1e21_V_per_m2": -0.73, "asymmetry": 0.14, "isotope": "61Ni", "quadrupole_coupling_size_MHz": 2.85, "highest_NQR_line_MHz": 1.43}, "Pd": {"Vzz_1e21_V_per_m2": 1.52, "asymmetry": 0.87, "isotope": "105Pd", "quadrupole_coupling_size_MHz": 24.2, "highest_NQR_line_MHz": 6.55}, "Bi1": {"Vzz_1e21_V_per_m2": 5.92, "asymmetry": 0.68, "Vzz_axis": "at 30° to its shortest bond (to Ni)", "isotope": "209Bi", "quadrupole_coupling_size_MHz": 60.4, "highest_NQR_line_MHz": 9.68}, "Bi2": {"Vzz_1e21_V_per_m2": -32.9, "asymmetry": 0.22, "Vzz_axis": "along c", "isotope": "209Bi", "quadrupole_coupling_size_MHz": 335, "highest_NQR_line_MHz": 55.7}}}, "ground_state": {"method": "r²SCAN", "program": "our DFT code", "energy_above_hull_meV_per_atom": 45, "magnetic_order": "none"}, "notes_on_the_results": {"notes": ["At Bi1, a coarser mesh of k-points changes the gradient by 7%.", "By Löwdin's projections, Bi1's p orbital along the axis of Vzz holds 1.15 electrons, and the two across it 1.19 each on average; Bi2's p orbital along the axis of Vzz holds 1.29 electrons, and the two across it 1.09 each on average. These counts move charge from anions to cations, so they compare only between sites with like neighbours, and to about 0.03 electron. In our tests such counts followed large changes of a gradient, but not always those of about 10%.", "At Sr, Ni and Pd, a coarser mesh of k-points may change the gradient by up to a quarter, or by 0.04 × 10²¹ V/m² where it is small.", "Where the asymmetry is near 1, Vzz's sign and axis say little."]}, "run_times": {"this_property": ["Our DFT code, r²SCAN single point with electric field gradients, 2 runs (10 atoms, 800 eV cutoff): 73 s (756 k-points) and 3.5 min (1,690 k-points) on 16 vCPUs (AMD EPYC).", "Our DFT code, r²SCAN single point (10 atoms, 360 k-points): 17 s on 16 vCPUs (AMD EPYC).", "Together these used 81 vCPU-minutes."]}}